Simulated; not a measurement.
{"property": "core-level binding energies and their shifts (XPS)", "surface": "Ru(0001), with a quarter layer of O in hcp hollows (2×2)", "species": "H (hydrogen atom), adsorbed whole. It is bonded to 3 Ru of the surface, in a hollow with an atom of the next layer beneath it.", "structure_from": "r²SCAN+rVV10 in our DFT code relaxed it, after a search with a learned potential. It's the lowest structure found in which the adsorbate stays whole, and its reactions, which may lead lower, weren't searched for. In that functional it lies at -2.76 eV from the clean slab and the free adsorbate.", "series": ["Core levels after adsorption of single atoms on Ru(0001), with a quarter layer of O in hcp hollows (2×2), changing the element", "Core levels after adsorption of H on metals with adsorbed O, changing the metal, with its usual cover of O", "Core levels after adsorption of H on the metals, nitrides and oxides that meet in selective deposition, changing the surface", "Core levels after adsorption of H on Ru(0001), changing how the surface is ended"], "slab": "The slab was cut from the bulk crystal, with 4 atomic layers. The lowest 2 are held at the bulk's places. Here its cell has 64 Ru, 4 O and H in all, on 1.01 nm², which makes 0.99 of the added species per nm².", "definition": "A binding energy is the energy that takes one electron out of that atom's core shell, with the other electrons relaxed and the nuclei held, as in the main line of an X-ray photoelectron spectrum (XPS). It counts from the Fermi level. For a shift from a gas, the clean face's work function is added. A shift is this line less the other, so that a positive one is a higher binding energy. Its initial-state part is the change in the depth of the shell's Kohn–Sham level without a hole, and its final-state part is the rest, which is negative where the hole is better screened. Satellites, multiplets and vibrations are left out.", "method": "Plane-wave PAW DFT in VASP 6.6.1, in r²SCAN, RPBE and PBEsol, all on that one structure, with a cutoff of 450 eV, real-space projectors, Gaussian smearing of 0.15 eV, a shifted 3×3 mesh, and the Coulomb kernel cut off across the vacuum. The PAW files are Ru, O and H. Each energy is the difference of two self-consistent total energies, with and without the hole (ΔSCF). The hole is spherical and has no spin, and the rest of the core is frozen. The runs have no spin. The electron goes to the Fermi level. Our own classical correction, for a charge and its mirror image with the calculated dipole, takes out the repulsion of the hole's periodic images. Charges are Bader's, from critic2, and count the hole's own. They're only a rough guide to a shift, since a hole makes its atom's basin swell, and the border between two atoms of one element moves easily. So a species' gain of Bader electrons overstates what the hole draws from the slab, most of all where its atom is bonded to the surface. A bond here is a distance within about 0.4 Å of the sum of two covalent radii.", "scale": "The calculation gives only differences, so each functional is made to match one measured line of each element, which no shift depends on: Ru 3d5/2 at 280 eV from the Fermi level in ruthenium (as given by the X-Ray Data Booklet).", "known_errors": "Our lab check was on faces of metals, clean and with atoms or small molecules. r²SCAN missed 19 measured shifts of the substrate's own top atoms by 0.07 eV on average, or 20% of their mean size (RPBE by 0.06 eV and PBEsol by 0.06 eV), and by 0.1 at most, and had the right sign in 15 of the 15 of 0.2 eV or more. It missed 34 binding energies by 0.20 eV on average, or 0.05% (RPBE by 0.26 eV and PBEsol by 0.27 eV), and by 0.7 at most. In a change of those from one species or surface to another it missed by 0.29 eV, or 23% of the changes' mean size. That met our own marks. On the molecules by which we chose the PAW files, r²SCAN's shifts differed on average from those of all-electron PySCF, whose whole core relaxes, by 0.34 eV for Ru (5%; 3 molecules; 0.07 eV in the final-state part alone). In tests on Al, Cu or Ru, a line moved by 0.02 eV on average and 0.07 at most with the holes twice as far apart, at the same coverage (6 holes, in PBEsol); by 0.01 eV on average and 0.02 at most with a finer k-mesh (6 holes, in PBEsol); by 0.04 eV on average and 0.14 at most with a cutoff of 600 eV and exact projectors (6 holes, in r²SCAN). At the top of a tall species the holes' distance moved one by 0.11 eV. No thicker slab of a metal was tested. No shift of a surface species from a free molecule was checked against measurements, and such a one also has the error of the face's vacuum level. The lines are for this coverage, and include the field of the species in the other cells. In three PBEsol tests outside metals, a quarter of the coverage moved a line by 0.14 to 0.37 eV, or 14 to 27% of the species' change to the vacuum level. A line also depends on its structure: bonds 0.02 Å shorter moved one molecule's Hf 4f by 0.22 eV.", "substrate": {"about": "Its own lines are of a hole in a supercell of 96 atoms of the bulk crystal, at the slab's calculated lattice. The scales' crystals have lattices of their own, so even a pure metal's line can differ a little from the one that sets its scale.", "binding_energy_eV": {"Ru 3d5/2": {"r²SCAN": 279.99, "RPBE": 280.0, "PBEsol": 279.99}}, "clean_face's_work_function_eV": {"r²SCAN": 5.21, "RPBE": 5.02, "PBEsol": 5.3}, "work_function_with_the_species_in_r²SCAN_eV": 5.24}, "lines": [{"line": "Ru 3d5/2", "atom": "Ru1", "which_is": "surface Ru bonded to H, O and 9 Ru", "atoms_like_it_with_itself": 2, "bond_lengths_ang": {"H": [1.87], "O": [2.01], "Ru": "2.56 to 2.85"}, "height_over_the_clean_face's_outermost_heavy_atom_ang": -1.1, "binding_energy_eV": {"r²SCAN": 280.07, "RPBE": 280.06, "PBEsol": 280.05}, "shifts": [{"from": "the substrate's own line", "eV": {"r²SCAN": 0.08, "RPBE": 0.06, "PBEsol": 0.06}, "initial-state_part_in_r²SCAN_eV": 0.15, "final-state_part_in_r²SCAN_eV": -0.07}], "in_r²SCAN": {"bader_charge_without_and_with_the_hole_e": [0.28, -0.04], "correction_for_the_hole's_images_already_included_eV": 0.0}}, {"line": "Ru 3d5/2", "atom": "Ru2", "which_is": "surface Ru bonded to H and 9 Ru", "atoms_like_it_with_itself": 1, "bond_lengths_ang": {"H": [1.87], "Ru": "2.56 to 2.74"}, "height_over_the_clean_face's_outermost_heavy_atom_ang": -1.2, "binding_energy_eV": {"r²SCAN": 279.51, "RPBE": 279.53, "PBEsol": 279.54}, "shifts": [{"from": "the substrate's own line", "eV": {"r²SCAN": -0.49, "RPBE": -0.47, "PBEsol": -0.46}, "initial-state_part_in_r²SCAN_eV": -0.41, "final-state_part_in_r²SCAN_eV": -0.08}], "in_r²SCAN": {"bader_charge_without_and_with_the_hole_e": [0.05, -0.25], "correction_for_the_hole's_images_already_included_eV": 0.0}}], "agreement_of_the_functionals": {"shifts_whose_sign_they_agree_on": 1, "shifts_whose_sign_they_disagree_on": 0, "other_shifts_within_0.1_eV_of_zero_in_one_or_more": 1, "their_mean_span": "0.03 eV, or 9% of the shifts' mean size"}, "clean_face's_top_atoms'_binding_energies_in_r²SCAN_eV": ["Ru bonded to O and 9 Ru, 1.1 Å deep: 280.10", "Ru bonded to 9 Ru, 1.2 Å deep: 279.49", "Ru bonded to 12 Ru, 3.2 Å deep: 280.20"], "structure": {"about": "In Å, with z along the outward normal. The atoms with lines are numbered, and the rest of the species and the slab's nearest atoms follow.", "cell_ang": [[10.788, 0.0, 0.0], [-5.394, 9.343, 0.0], [0.0, 0.0, 18.0]], "atoms": ["Ru1 0.00 0.00 0.00", "Ru2 -1.30 2.41 -0.11", "H -1.28 0.91 1.01", "O 1.47 0.83 1.10", "Ru 0.08 3.17 -2.13", "Ru -1.30 -2.21 -0.05", "Ru -1.29 0.80 -2.12", "Ru -2.67 3.18 -2.14", "Ru -2.58 -0.01 0.00", "Ru 0.03 -1.49 -2.14", "Ru -2.72 4.67 -0.04", "Ru 1.40 -2.28 -0.14", "Ru 0.14 4.67 -0.04", "Ru -4.00 2.48 -0.04", "Ru 1.40 2.47 -0.04", "Ru 1.41 0.82 -2.18", "Ru 2.84 0.00 -0.04", "O -1.29 5.49 1.09", "O -4.04 0.83 1.10"]}, "run_times": ["the ground state of a slab in VASP, in PBEsol and then RPBE and then r²SCAN (69 atoms): 930 s on 16 vCPUs (Intel Xeon).", "a core hole of a slab in VASP, in PBEsol and then RPBE and then r²SCAN, 2 runs (69 atoms): 1,573 to 2,208 s each on 16 vCPUs (AMD EPYC)."]}